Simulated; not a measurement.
{"formula": "NaVCl2F4", "space_group": "C2/m", "property": "electric field gradients and quadrupole couplings", "method": {"name": "r²SCAN", "program": "dft", "known_error": "In our tests on 74 crystals, 83 quadrupole couplings of various elements lay typically 10% from the measured ones, and within 25% four times in five, though small ones can be far off."}, "notes": ["The gradients are for atoms at rest. Vzz is the tensor's principal value of largest size. A coupling is the size of eQVzz/h, for the isotope's tabulated quadrupole moment Q (Stone, IAEA, INDC(NDS)-0833, 2021).", "The remaining notes are on the crystal's structure and ground state.", "The gap of a halide in r²SCAN is typically 25 to 35% too narrow, by our tests."], "values": {"sites": {"Na": {"Vzz_1e21_V_per_m2": 1.39, "asymmetry": 0.0, "isotope": "23Na", "quadrupole_coupling_size_MHz": 3.49, "highest_NQR_line_MHz": 1.74}, "V": {"Vzz_1e21_V_per_m2": 5.75, "asymmetry": 0.0, "isotope": "51V", "quadrupole_coupling_size_MHz": 7.23, "highest_NQR_line_MHz": 1.55}, "Cl": {"Vzz_1e21_V_per_m2": 12.0, "asymmetry": 0.0, "Vzz_axis": "towards a neighbouring V", "isotope": "35Cl", "quadrupole_coupling_size_MHz": 23.6, "highest_NQR_line_MHz": 11.8}, "F": {"Vzz_1e21_V_per_m2": 7.54, "asymmetry": 0.06}}}, "structure": {"cell": {"a": 11.621, "b": 5.693, "c": 5.69, "beta": 118.11}, "sites": [["Na", "2a", 0, 0, 0], ["V", "2d", 0, 0.5, 0.5], ["Cl", "4i", 0.2809, 0, 0.3002], ["F", "8j", 0.0033, 0.2782, 0.725]], "relaxed_in": "r²SCAN", "starting_structure": "a calculated one, made by putting other elements into a structure from the Materials Project or the Crystallography Open Database and relaxing it with the learned potential PET-OMat"}, "ground_state": {"method": "r²SCAN", "program": "dft", "energy_above_hull_meV_per_atom": 31, "magnetic_order": "none"}, "notes_on_the_results": {"notes": ["By Löwdin's projections, Cl's p orbital along the axis of Vzz holds 1.66 electrons, and the two across it 1.84 each on average. These counts move charge from anions to cations, so they compare only between sites with like neighbours, and to about 0.03 electron. In our tests an imbalance of under 0.2 electron followed the gradient poorly."]}, "run_times": {"this_property": ["r²SCAN single point with electric field gradients (8 atoms, 245 k-points): 24 s on 4 vCPUs (Intel Xeon).", "r²SCAN single point (8 atoms, 245 k-points): 34 s on 4 vCPUs (Intel Xeon).", "Together these used 3.9 vCPU-minutes."]}}